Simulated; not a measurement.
{"title": "On amorphous AlF₃, one Al atom takes 1 TMEDA", "sort": "ligand addition", "process": "A model of a step in thermal atomic layer etching. Materials and reagents are varied systematically, so this pair needn't be a known or workable etch.", "surface": "amorphous AlF₃. The reacting atom is one of the top Al atoms, chosen for its low coordination. It starts with 5 F as neighbours, of which 1 F is terminal.", "notation": "Each energy is that of its equation's right side less the left, so it's negative where energy is released. What isn't in square brackets is a gas. TMEDA is tetramethylethylenediamine.", "series": [{"series": "On fluorides and fluorinated surfaces, a metal atom takes 1 TMEDA", "what_changes": "the surface", "here": "amorphous AlF₃"}, {"series": "On surfaces of AlF₃, a metal atom takes 1 TMEDA", "what_changes": "the face or the site", "here": "amorphous AlF₃"}, {"series": "On amorphous AlF₃, one Al atom takes 1 of a neutral base", "what_changes": "the ligand", "here": "TMEDA"}], "method": {"slab": "The slab is the lowest of 16 melts that were quenched within about 25 ps by the learned potential PET-MAD with D3(BJ). Both its sides were relaxed in r²SCAN+rVV10 before its lowest atoms were held. For this record DFT relaxed all but the 46 held atoms of the slab's 104 (Al₂₆F₇₈), in a periodic cell of 11.80 by 11.80 Å at 90° (1.39 nm²) that is 30 Å high.", "dft": "Plane-wave PAW DFT in our DFT code, with a cutoff of 570 eV (around which the plane waves fade out), the Γ point alone, Gaussian smearing of 0.02 eV and a dipole correction. Each gas is one molecule in a box, at the same cutoff. Structures were converged on r²SCAN+rVV10's own forces, to 0.03 eV/Å unless a doubt says otherwise, by our optimiser, in which a learned potential only chooses the next point. Each energy is then a single point with a search for lower electronic states, magnetic ones included. The values in HSE06-D3(BJ), rev-vdW-DF2, RPBE and ωB97M-V are such single points on r²SCAN+rVV10's structures, and not those methods' own minima or saddles. RPBE has no dispersion term, so can put a state that dispersion binds, as it does a large adsorbed molecule, far too high.", "search": "Each changed surface was searched with the potential PET-MAD-S 1.6, learned from r²SCAN without spin, with D3(BJ) added, in 240 to 576 relaxations from random starts, short hot dynamics, ligands placed anew and hops of anions. Only forms in which every ligand is whole and bonded to the reacting atom, and no other metal atom has moved by over 1.6 Å, were counted. Those counts include a deeper search, from new starts and with more moves of anions, for the surface without its Al atom and 3 F. The vacancy was also searched without the limit on moves, which gained 0.1 eV at most. More starts were then made from these states' forms and their relatives' (with other ligands, or more or fewer, on this slab or a like one), and most were first relaxed and ranked with a second learned potential. Such a start led DFT to the given form of [the surface with 1 TMEDA on its Al atom]. This record's counts and times leave out that ranking, and the starts that weren't kept. Molecules' shapes and spins were searched with the learned potential OrbMol-v2. DFT relaxed the lowest one or few of each, and its own lowest is given. A lower form may exist."}, "known_errors": ["This sort of step hasn't been checked against measurements on surfaces.", "A search with twice the effort and another seed led DFT to a form of one of the changed surfaces over 0.1 eV lower in 11 of 46 repeated cases (by up to 1.33 eV). Those repeats were made without any deeper search. On halides, slabs with 1.5 to 2.1 times the atoms changed 12 cases' energies by 0.076 eV on average (2.1% of their mean size), and by at most 0.22. VASP, on the same structures and where it found the same total moments, changed 26 cases' energies by 0.035 eV on average (1.3% of their mean size), and by at most 0.18. A finer k-mesh changed 24 cases' energies by 0.007 eV on average (0.2% of their mean size), and by at most 0.08.", "With two or more ligands on the atom, one search alone can miss a far lower form. ", "Molecules and crystals passed our check of the changes between like cases, against measured or tabulated enthalpies, which include the vibrations that these energies lack. r²SCAN+rVV10's mean errors, with their shares of the enthalpies' mean size, were 0.17 eV (5%) for 19 sublimations of halides, 0.10 eV (9%) for 13 gaseous dimers and adducts, 0.31 eV (33%) for 9 gas reactions that each exchange two to four F for Cl (half of it from InF₃ alone) and 0.33 eV (35%) for 4 reactions that form gaseous acetylacetonates. In the first two groups its values mostly lie above the enthalpies. On r²SCAN+rVV10's structures the four shares were 4, 8, 50 and 52% in HSE06-D3(BJ); 11, 10, 39 and 46% in rev-vdW-DF2; 43, 42, 41 and 53% in RPBE; 4, 5, 35 and 24% in ωB97M-V.", "Energies are electronic ones, extrapolated to no smearing, with no zero-point, thermal or entropy terms and no spin–orbit coupling. They hold for this slab and coverage, and the slab's size wasn't varied for this case.", "These are differences between minima. No barrier was calculated, nor any decomposition of the ligands, and each gas is the one written molecule, though some would condense or form larger ones."], "doubts": ["An amorphous surface has many unlike sites, and this is one site of one small model."], "values": [{"quantity": "energy to take up the last ligand", "definition": "[the starting surface] + TMEDA → [the surface with 1 TMEDA on its Al atom]", "eV": {"r²SCAN+rVV10": -2.47, "HSE06-D3(BJ)": -2.31, "rev-vdW-DF2": -2.18, "RPBE": -0.72, "ωB97M-V": -2.53}, "agreement": "The 4 methods with dispersion agree on the sign, and span 0.35 eV, or 14% of r²SCAN+rVV10's value. RPBE, without dispersion, has the same sign as r²SCAN+rVV10."}, {"quantity": "energy for the atom to leave with its ligands", "definition": "[the surface with 1 TMEDA on its Al atom] → [the surface without its Al atom and 3 F] + AlF₃(TMEDA)", "eV": {"r²SCAN+rVV10": 4.56, "HSE06-D3(BJ)": 4.13, "rev-vdW-DF2": 3.88, "RPBE": 1.82, "ωB97M-V": 4.48}, "agreement": "The 4 methods with dispersion agree on the sign, and span 0.68 eV, or 15% of r²SCAN+rVV10's value. RPBE, without dispersion, has the same sign as r²SCAN+rVV10."}, {"quantity": "energy for the atom to leave as its plain halide", "definition": "[the starting surface] → [the surface without its Al atom and 3 F] + AlF₃", "eV": {"r²SCAN+rVV10": 4.39, "HSE06-D3(BJ)": 3.93, "rev-vdW-DF2": 3.69, "RPBE": 2.43, "ωB97M-V": 4.2}, "agreement": "The 4 methods with dispersion agree on the sign, and span 0.70 eV, or 16% of r²SCAN+rVV10's value. RPBE, without dispersion, has the same sign as r²SCAN+rVV10."}, {"quantity": "energy of the whole removal from this site", "definition": "[the starting surface] + TMEDA → [the surface without its Al atom and 3 F] + AlF₃(TMEDA)", "eV": {"r²SCAN+rVV10": 2.08, "HSE06-D3(BJ)": 1.82, "rev-vdW-DF2": 1.69, "RPBE": 1.11, "ωB97M-V": 1.96}, "agreement": "The 4 methods with dispersion agree on the sign, and span 0.39 eV, or 19% of r²SCAN+rVV10's value. RPBE, without dispersion, has the same sign as r²SCAN+rVV10."}], "notes": ["In the search for the surface with 1 TMEDA on its Al atom, the learned potential met a form 0.21 eV below the given one, in which a ligand was no longer bonded to the reacting atom, and which DFT didn't calculate. That form was passed over, so the state may be metastable.", "With 1 TMEDA, 1 of the surface's own F has gone to a new site, and that state's energy includes this, on which the methods can differ much."], "states": {"about": "All of these are r²SCAN+rVV10's, unless a key names another method. An atom's number is its place in the cell, and a bonded neighbour is any atom within about 1.3 times the sum of the covalent radii. A slab's gap and edges are those of the whole thin slab at its k-points, surface states and underside included, so they aren't the material's own. Where a molecule has no bound empty level, its LUMO is a state of its box. The dipole is the whole cell's, and is positive where its positive end is on top. Numbers differ from state to state. Positions are those of the reacting atom, its ligands and their bonded neighbours, or of the atoms around a vacancy, with the vacuum along +z.", "each": [{"state": "the starting surface", "formula": "Al₂₆F₇₈", "bonded_neighbours_Å": {"Al17": "F99 1.64, F79 1.80, F37 1.80, F102 1.83, F95 1.86"}, "bonds_that_tie_it_to_the_surface_Å": {"Al17": [1.8, 1.8, 1.83, 1.86]}, "bader_charges_e": {"Al17": 2.64}, "gap_eV": {"r²SCAN+rVV10": 6.56, "HSE06-D3(BJ)": 7.94}, "band_edges_from_the_vacuum_eV": {"r²SCAN+rVV10": {"highest_filled": -9.36, "lowest_empty": -2.8}, "HSE06-D3(BJ)": {"highest_filled": -10.57, "lowest_empty": -2.63}}, "dipole_e_Å": 0.62, "positions_Å": "Al17 8.90 16.93 15.01; F37 7.12 16.92 14.73; F79 10.69 17.07 14.83; F95 8.91 18.77 14.82; F99 8.87 16.38 16.55; F102 8.98 15.66 13.69"}, {"state": "the surface with 1 TMEDA on its Al atom", "formula": "Al₂₆C₆H₁₆N₂F₇₈", "other_starts_relaxed_by_dft_lie_higher_by_eV": [0.37, 0.45, 0.59], "bonded_neighbours_Å": {"Al17": "F37 1.77, F79 1.78, F102 1.91, F95 1.96, N110 2.09, N105 2.12"}, "bonds_that_tie_it_to_the_surface_Å": {"Al17": [1.77, 1.78, 1.91, 1.96]}, "ligands'_bonds_to_metal_atoms_Å": ["TMEDA: N105–Al17 2.12, N110–Al17 2.09"], "rise_from_its_starting_place_Å": 0.15, "bader_charges_e": {"Al17": 2.61, "N105": -1.17, "N110": -1.19, "sum over the ligands": 0.15}, "gap_eV": {"r²SCAN+rVV10": 6.51, "HSE06-D3(BJ)": 7.68}, "band_edges_from_the_vacuum_eV": {"r²SCAN+rVV10": {"highest_filled": -7.1, "lowest_empty": -0.59}, "HSE06-D3(BJ)": {"highest_filled": -8.28, "lowest_empty": -0.6}}, "dipole_e_Å": 2.4, "positions_Å": "Al17 8.86 16.91 15.16; F37 7.12 17.09 14.87; F79 10.62 17.01 14.91; F95 8.95 18.83 14.76; F102 8.95 15.71 13.68; N105 9.00 17.78 17.09; C106 7.91 18.77 17.31; C107 10.30 18.48 17.31; C108 8.85 16.70 18.10; C109 7.86 15.70 17.57; N110 8.35 15.21 16.26; C111 9.53 14.32 16.49; C112 7.27 14.38 15.66; H113 6.93 18.31 17.15; H114 8.01 19.59 16.61; H115 7.96 19.14 18.34; H116 10.41 19.28 16.59; H117 11.12 17.78 17.19; H118 10.32 18.89 18.33; H119 9.82 16.24 18.25; H120 8.53 17.12 19.06; H121 7.73 14.86 18.26; H122 6.88 16.16 17.41; H123 9.67 13.72 15.60; H124 9.35 13.67 17.34; H125 10.44 14.89 16.65; H126 7.58 14.04 14.67; H127 6.36 14.97 15.57; H128 7.08 13.51 16.29"}, {"state": "TMEDA", "formula": "C₆H₁₆N₂", "bader_charges_e": {"N6": -1.03}}, {"state": "the surface without its Al atom and 3 F", "formula": "Al₂₅F₇₅", "other_starts_relaxed_by_dft_lie_higher_by_eV": [0.28, 0.29, 0.43, 0.45, 0.72], "bonded_neighbours_Å": {"F36": "Al21 1.72, Al14 1.96", "F92": "Al14 1.66", "Al10": "F100 1.73, F44 1.73, F66 1.75, F70 1.76, F59 1.83", "Al14": "F92 1.66, F35 1.85, F45 1.86, F66 1.86, F89 1.87, F36 1.96", "Al21": "F26 1.71, F36 1.72, F37 1.75, F42 1.80, F75 1.82", "Al23": "F76 1.71, F97 1.73, F59 1.74, F96 1.76, F34 1.80", "F96": "Al23 1.76, Al16 1.88", "Al16": "F30 1.63, F87 1.76, F88 1.80, F81 1.87, F96 1.88"}, "gap_eV": {"r²SCAN+rVV10": 6.15, "HSE06-D3(BJ)": 7.52}, "dipole_e_Å": 0.1, "positions_Å": "Al10 11.56 5.80 13.32; Al14 8.76 7.96 13.40; Al16 12.35 1.02 14.53; Al21 5.82 6.28 13.56; Al23 10.15 2.70 12.50; F36 7.53 6.43 13.46; F92 8.89 7.92 15.05; F96 10.89 2.07 13.97"}, {"state": "AlF₃(TMEDA)", "formula": "AlC₆H₁₆N₂F₃", "bonded_neighbours_Å": {"Al1": "F4 1.68, F3 1.68, F2 1.70, N10 2.12, N5 2.21"}, "bader_charges_e": {"Al1": 2.59, "F2": -0.89, "F3": -0.89, "F4": -0.89, "N5": -1.13, "N10": -1.16}, "homo_lumo_gap_eV": {"r²SCAN+rVV10": 6.39, "HSE06-D3(BJ)": 6.82}, "positions_Å": "Al1 7.88 9.13 7.67; F2 7.54 10.26 6.46; F3 9.20 8.25 7.08; F4 6.36 8.44 7.88; N5 8.30 8.18 9.62; C6 7.18 8.33 10.56; C7 8.55 6.74 9.42; C8 9.51 8.85 10.11; C9 9.30 10.34 10.05; N10 8.84 10.71 8.69; C11 10.01 11.03 7.83; C12 7.97 11.91 8.75; H13 7.45 7.96 11.56; H14 6.87 9.38 10.64; H15 6.33 7.78 10.17; H16 9.39 6.62 8.74; H17 7.66 6.30 8.97; H18 8.76 6.25 10.37; H19 10.33 8.55 9.46; H20 9.76 8.54 11.14; H21 10.22 10.89 10.30; H22 8.54 10.65 10.77; H23 9.66 11.21 6.82; H24 10.53 11.91 8.23; H25 10.68 10.17 7.81; H26 8.50 12.74 9.22; H27 7.67 12.17 7.74; H28 7.07 11.68 9.33"}, {"state": "AlF₃", "formula": "AlF₃", "bonded_neighbours_Å": {"Al1": "F4 1.63, F3 1.63, F2 1.63"}, "bader_charges_e": {"Al1": 2.6, "F4": -0.87}}]}, "run_times": ["r²SCAN+rVV10 relaxation in our DFT code, with the learned potential PET-MAD choosing the steps, 16 runs (100 to 128 atoms): 39 to 244 s each on 16 vCPUs (AMD EPYC, AMD EPYC 9755, Intel Xeon).", "r²SCAN+rVV10 single point in our DFT code, with a search for lower electronic states, 16 runs (100 to 128 atoms): 46 to 218 s each on 16 vCPUs (AMD EPYC, AMD EPYC 9755, Intel Xeon).", "search for low forms with the learned potential PET-MAD and D3(BJ), 3 runs (100 to 128 atoms): 1,749 to 3,371 s each on 16 vCPUs (AMD EPYC).", "search for low forms with the learned potential PET-MAD and D3(BJ), 4 runs (100 to 104 atoms): 1,318 to 2,254 s each on 32 vCPUs (AMD EPYC).", "rev-vdW-DF2 single point in our DFT code, with a search for lower electronic states, 4 runs (100 to 128 atoms): 31 to 84 s each on 16 vCPUs (AMD EPYC, AMD EPYC 9755).", "RPBE single point in our DFT code, with a search for lower electronic states, 4 runs (100 to 128 atoms): 21 to 107 s each on 16 vCPUs (AMD EPYC, AMD EPYC 9755, Intel Xeon).", "HSE06-D3(BJ) single point in our DFT code, with a search for lower electronic states, 2 runs (100 to 104 atoms): 11 s each on one H200.", "ωB97M-V single point in our DFT code, with a search for lower electronic states, 2 runs (100 to 104 atoms): 31 to 33 s each on one H200.", "HSE06-D3(BJ) single point in our DFT code, with a search for lower electronic states, 2 runs (100 to 128 atoms): 17 s each on one H100.", "ωB97M-V single point in our DFT code, with a search for lower electronic states, 2 runs (100 to 128 atoms): 32 to 36 s each on one H100.", "search for a molecule's low forms with the learned potential OrbMol-v2, 3 runs (4 to 28 atoms): 21 to 60 s each on 8 vCPUs (AMD EPYC, Intel Xeon).", "r²SCAN+rVV10 relaxation of a molecule in our DFT code, with the learned potential OrbMol-v2 choosing the steps, 3 runs (4 to 28 atoms): 13 to 97 s each on 16 vCPUs (AMD EPYC, Intel Xeon).", "r²SCAN+rVV10 single point of a molecule in our DFT code, with a search for lower electronic states, 2 runs (4 to 24 atoms): 29 to 62 s each on 8 vCPUs (AMD EPYC).", "rev-vdW-DF2 single point of a molecule in our DFT code, with a search for lower electronic states, 2 runs (4 to 24 atoms): 18 to 32 s each on 8 vCPUs (AMD EPYC).", "RPBE single point of a molecule in our DFT code, with a search for lower electronic states, 2 runs (4 to 24 atoms): 10 to 18 s each on 8 vCPUs (AMD EPYC).", "HSE06-D3(BJ) single point of a molecule in our DFT code, with a search for lower electronic states, 2 runs (24 to 28 atoms): 10 to 14 s each on one H200.", "ωB97M-V single point of a molecule in our DFT code, with a search for lower electronic states, 2 runs (24 to 28 atoms): 17 to 26 s each on one H200.", "r²SCAN+rVV10 single point of a molecule in our DFT code, with a search for lower electronic states (28 atoms): 90 s on 16 vCPUs (Intel Xeon).", "rev-vdW-DF2 single point of a molecule in our DFT code, with a search for lower electronic states (28 atoms): 30 s on 16 vCPUs (AMD EPYC).", "RPBE single point of a molecule in our DFT code, with a search for lower electronic states (28 atoms): 31 s on 16 vCPUs (AMD EPYC).", "HSE06-D3(BJ) single point of a molecule in our DFT code, with a search for lower electronic states (4 atoms): 20 s on 8 vCPUs (AMD EPYC).", "ωB97M-V single point of a molecule in our DFT code, with a search for lower electronic states (4 atoms): 63 s on 8 vCPUs (AMD EPYC)."]}